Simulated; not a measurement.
{"formula": "Sc4P3Se", "space_group": "Cmmm", "property": "electric field gradients and quadrupole couplings", "method": {"name": "r²SCAN", "program": "dft", "known_error": "In our tests on 74 crystals, 83 quadrupole couplings of various elements lay typically 10% from the measured ones, and within 25% four times in five, though small ones can be far off."}, "notes": ["The gradients are for atoms at rest. Vzz is the tensor's principal value of largest size. A coupling is the size of eQVzz/h, for the isotope's tabulated quadrupole moment Q (Stone, IAEA, INDC(NDS)-0833, 2021). A site's number counts its element's sites in the structure's order."], "caution": "Some of these results are doubtful; see the notes after them.", "structure": {"cell": {"a": 7.578, "b": 10.694, "c": 3.778}, "sites": [["Sc", "4g", 0.2624, 0, 0], ["Sc", "4j", 0, 0.2554, 0.5], ["P", "2c", 0.5, 0, 0.5], ["P", "4e", 0.25, 0.25, 0], ["Se", "2d", 0, 0, 0.5]], "relaxed_in": "r²SCAN", "starting_structure": "a calculated one from the Alexandria database"}, "values": {"sites": {"Sc1": {"Vzz_1e21_V_per_m2": -1.13, "asymmetry": 0.14, "Vzz_axis": "along b (towards a neighbouring P)", "isotope": "45Sc", "quadrupole_coupling_size_MHz": 6.01, "highest_NQR_line_MHz": 1.29}, "Sc2": {"Vzz_1e21_V_per_m2": 1.11, "asymmetry": 0.0, "Vzz_axis": "along b (along its bonds to P and Se)", "isotope": "45Sc", "quadrupole_coupling_size_MHz": 5.92, "highest_NQR_line_MHz": 1.27}, "P1": {"Vzz_1e21_V_per_m2": -0.11, "asymmetry": 0.53}, "P2": {"Vzz_1e21_V_per_m2": 0.16, "asymmetry": 0.08}, "Se": {"Vzz_1e21_V_per_m2": -0.92, "asymmetry": 0.45}}}, "ground_state": {"method": "r²SCAN", "program": "dft", "energy_above_hull_meV_per_atom": 8, "magnetic_order": "none"}, "notes_on_the_results": {"notes": ["At P1, P2 and Se, a coarser mesh of k-points may change the gradient by up to a quarter, or by 0.04 × 10²¹ V/m² where it is small."]}, "run_times": {"this_property": ["r²SCAN single point with electric field gradients, 2 runs (8 atoms): 10 s (1,152 k-points) and 19 s (2,662 k-points) on 16 vCPUs (AMD EPYC)."]}}